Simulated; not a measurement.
{"step": "CH3CHCH3* → CH3CCH3* + H*", "face": "C49-TiSi₂(021)", "about": "Part of a network of reactions for the thermal atomic layer deposition of TiSi2 on itself. The slab was cut from the crystal at rev-vdW-DF2's lattice (a = 3.537, b = 13.585, c = 3.572 Å), and is 8.6 Å thick, with its lowest 56% of atoms held and Si outermost. In rev-vdW-DF2 it had the lowest surface energy, by only 0.1%, of 34 endings of 9 low-index faces that aren't polar, each in its smallest cell, at chemical potentials midway between those of the film's equilibria with its two neighbouring solids. In rev-vdW-DF2's tests of this slab with Cl, CO and an adatom, a finer k-mesh than the energies' moved an energy of adsorption by up to 0.010 eV (0.7%), a wider cell (where the site was the same) by 0.01 eV (0.8%), and more held layers by 0.04 eV (3.3%), where the percentages are of those energies' mean size. By rev-vdW-DF2's static energies this ending would take up more Si even at the film's Si-poor limit, so a lone fragment here binds to a face that would probably be partly covered. The solid TiSi2 of a cycle's reactions is the usual form, against which this one's static energy is -0.015 eV an atom in rev-vdW-DF2. The film is taken to be this form of the crystal, though it may grow in another, or be amorphous.", "method": "Plane-wave PAW DFT in our DFT code. rev-vdW-DF2 made the structures and vibrations, from starts that learned potentials proposed, and r²SCAN+rVV10, optB88-vdW and RPBE are single points on those structures. optB88-vdW is close kin to rev-vdW-DF2, so their agreement shows little, and RPBE has no dispersion, so it binds large fragments too weakly. A star marks what is adsorbed. Each fragment is alone in its cell on a clean face, where a film that grows is crowded and rough. Energies are electronic, with no zero-point energy unless they say so. The slab is Ti30Si60, with its lowest 50 atoms held, in a cell of 1.36 nm² by 25 Å, with a dipole correction. Its k-mesh is 2×2 shifted for structures and 3×3 for energies, which are extrapolated from a Gaussian smearing of 0.2 eV. Each energy had a search for lower electronic states. rev-vdW-DF2's also tested for a magnet, and the other methods have spin only where it found one. Wavenumbers are with the slab held still, so by the reduced mass the stretch of a bond to one of its atoms is too low, by up to about half where that atom is much the lighter. Reactants and products are each at their lowest found, and apart, from runs that aren't among those timed here. Atoms count as bonded within 1.22 times the sum of their covalent radii plus 0.1 Å, and hollows of different stacking aren't told apart.", "search": "The learned potential PET-MAD began 18 scans and 40 guesses with the bonds half made, and refined the lowest, which it also tried at 24 other places. Another learned potential climbed from 32 copies of the lowest tops. DFT tried 1 of the lowest paths, and a lower one may exist. Moves between sites and conformers are taken to be faster than the step. One calculator jumped between all these structures, which is the likely cause of any warning on its trajectory's energy.", "known_errors": ["Against 15 barriers of small molecules on Ru, Rh, Ir and NiAl, derived from measurements (three are those of functionals that match molecular beams, one of them RPBE), the mean absolute error was 0.41 eV (46% of the mean size) in rev-vdW-DF2, 0.50 (55%) in r²SCAN+rVV10, 0.35 (39%) in optB88-vdW and 0.16 (18%) in RPBE. On average rev-vdW-DF2 put the 7 from the gas 0.56 eV (77%) too low, the 5 splittings on the surface 0.29 eV (31%) too low and the 3 recombinations 0.28 eV (22%) too high. In rev-vdW-DF2, 29 differences between them of over 0.2 eV (0.87 on average) were 58% off, and 86% had the right sign. So rev-vdW-DF2 missed our pass mark (0.2 eV and 25%, with differences under 50% off and 85% right in sign). RPBE met it. Trends between faces are barely tested. No measured case had a halogen, a precursor or a large ligand, or was on Mo or a silicide.", "A random 162 steps were searched again on PET-MAD alone, about three times as hard and from another seed. In rev-vdW-DF2 its top was over 0.1 eV lower (about 14% of a typical barrier) in 24, and that much higher in 11. Only 10 of the lower ones were converged saddles that lead to the products, and those were at most 0.5 eV lower.", "As a test of the program alone, VASP made r²SCAN+rVV10 single points on the same structures for 1099 steps of smaller fragments without spin. Its barriers differed from our DFT code's by a mean 0.004 eV (0.6% of their mean size), and by at most 0.03."], "outcome": "The top is a saddle that was converged on DFT's forces, with a negative curvature along its mode. DFT relaxations from its two sides gave the structures before and after it. Those could stop at 0.05 eV/Å, so either may be a shelf and no true minimum.", "top_above_the_reactants_eV": {"rev-vdW-DF2": 1.04, "r²SCAN+rVV10": 1.13, "optB88-vdW": 1.07, "RPBE": 1.18, "range": "0.14 eV, 13% of their mean size (0.09 eV without RPBE)"}, "reaction_energy_eV": {"rev-vdW-DF2": 0.61, "r²SCAN+rVV10": 0.63, "optB88-vdW": 0.61, "RPBE": 0.73, "range": "0.12 eV, 19% of their mean size (0.02 eV without RPBE)", "signs": "agree"}, "rates": {"about": "By transition-state theory, at kT/h over the highest in free energy of the top and the two sides, with no tunnelling, diffusion or count of equivalent paths. Where two fragments meet, a constant is per site, and is to be multiplied by both coverages. The adsorbate's atoms vibrate harmonically on a rigid slab, with imaginary modes and those under 50 cm⁻¹ raised to that, which understates the entropy of what is loosely bound.", "°C": [200, 300, 400], "forward": {"rev-vdW-DF2_zero_point_change_to_the_top_eV": -0.16, "rev-vdW-DF2_prefactor_over_the_top_at_300_°C_per_s": "1.9e+12", "log10_rate_constant_per_s": {"rev-vdW-DF2": [2.9, 4.6, 5.8], "r²SCAN+rVV10": [1.8, 3.7, 5.0], "optB88-vdW": [2.6, 4.3, 5.5], "RPBE": [1.3, 3.3, 4.7], "range": [1.6, 1.3, 1.1], "range_without_RPBE": [1.1, 0.9, 0.8]}}, "backward": {"rev-vdW-DF2_zero_point_change_to_the_top_eV": -0.02, "rev-vdW-DF2_prefactor_over_the_top_at_300_°C_per_s": "4.6e+12", "log10_rate_constant_per_s": {"rev-vdW-DF2": [8.3, 9.1, 9.6], "r²SCAN+rVV10": [7.5, 8.5, 9.1], "optB88-vdW": [8.0, 8.9, 9.4], "RPBE": [8.1, 8.9, 9.5], "range": [0.8, 0.6, 0.5], "range_without_RPBE": [0.8, 0.6, 0.5]}}}, "in_rev-vdW-DF2": {"apart": {"CH3CHCH3*": "C to 1 Si", "CH3CCH3*": "C to 1 Si and 1 Ti", "H*": "H to 1 Si"}, "along_the_path": {"before": {"eV_against_the_top_on_the_structures_mesh": -1.04, "parting_C5–H6_Å": 1.14, "bonded": "C to 1 Si"}, "top": {"eV_against_the_top_on_the_structures_mesh": 0.0, "parting_C5–H6_Å": 1.94, "bonded": "C to 1 Si and 1 Ti; H to 1 Si and 1 Ti"}, "after": {"eV_against_the_top_on_the_structures_mesh": -0.09, "parting_C5–H6_Å": 2.64, "bonded": "C to 1 Si and 1 Ti; H to 1 Si and 2 Ti"}}, "at_the_top": {"bonds_to_the_slab_Å": {"C5–Si(s)": [1.88], "C5–Ti(s)": [2.46], "H6–Si(s)": [1.72], "H6–Ti(s)": [1.84]}, "own_bonds_Å": {"C1–C5": 1.52, "C5–C7": 1.52}, "bader_charge_e": -1.32, "bader_charges_e": {"C1": 0.02, "C5": -0.9, "C7": 0.02}, "work_function_eV": {"clean": 4.95, "with_it": 4.67}, "d_band_centre_of_the_bonded_atoms_when_clean_eV": 1.01, "largest_move_of_a_slab_atom_Å": 0.11, "wavenumbers_cm-1": "72 131 145 212 235 251 277 317 424 537 703 886 928 969 1019 1086 1127 1339 1358 1404 1405 1412 1426 1430 2882 2886 2938 2941 2964 2997", "structure_Å": "C1 0.00 0.00 2.00; H2 -0.75 0.61 1.47; H3 0.57 0.68 2.67; H4 -0.55 -0.71 2.65; C5 0.96 -0.74 1.08; H6 1.48 1.07 0.60; C7 2.03 -1.40 1.95; H8 2.74 -2.02 1.39; H9 2.60 -0.63 2.49; H10 1.55 -2.04 2.71; Ti(s) 1.93 0.22 -0.96; Si(s) 0.18 -1.76 -0.30; Si(s) 1.77 2.67 0.04"}}, "doubts": ["Some of these results are doubtful; see the notes after them."], "notes_on_the_results": {"doubts": ["On a rigid slab the saddle has no imaginary mode, so its lowest one is left out of the rates."]}, "run_times": ["a search for a fragment's poses with the learned potential PET-MAD (100 atoms): 427 s on 16 vCPUs (AMD EPYC).", "a search for a step's saddles with the learned potential PET-MAD (100 atoms): 1,361 s on 16 vCPUs (AMD EPYC).", "rev-vdW-DF2 search for a saddle and its ends in our DFT code, with the learned potential PET-MAD choosing the steps (100 atoms): 534 s on 16 vCPUs (Intel Xeon).", "rev-vdW-DF2 relaxation of a slab in our DFT code (90 atoms): 52 s on 16 vCPUs (Intel Xeon).", "rev-vdW-DF2 single point on a slab in our DFT code, with a search for lower electronic states, 3 runs (90 to 100 atoms): 31 to 863 s each on 16 vCPUs (AMD EPYC, Intel Xeon).", "r²SCAN+rVV10 single point on a slab in our DFT code, with a search for lower electronic states, 2 runs (90 to 100 atoms): 119 to 187 s each on 16 vCPUs (AMD EPYC).", "optB88-vdW single point on a slab in our DFT code, with a search for lower electronic states, 2 runs (90 to 100 atoms): 33 to 52 s each on 16 vCPUs (AMD EPYC).", "RPBE single point on a slab in our DFT code, with a search for lower electronic states, 2 runs (90 to 100 atoms): 44 to 95 s each on 16 vCPUs (AMD EPYC, Intel Xeon).", "searches for saddles and their ends with a learned potential, and not DFT (100 atoms): 23 s on one shared H100.", "rev-vdW-DF2 force constants of an adsorbate by finite differences in our DFT code, 2 runs (100 atoms): 439 to 610 s each on 16 vCPUs (AMD EPYC, Intel Xeon)."]}